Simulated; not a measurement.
{"formula": "Sc2RhIrIn4", "space_group": "Amm2", "property": "Mössbauer parameters", "of": {"nucleus": "193Ir"}, "method": {"name": "r²SCAN", "program": "dft", "known_error": "These runs use's own PAW data, which differ from the ground state's."}, "notes": ["Spin–orbit coupling is left out, which can move the gradients at and beside Ir and In. In our tests it moved some heavy elements' by next to nothing, and Bi's in Bi₂Se₃ by over half.", "Where the asymmetry is near 1, the signs and Vzz's axis say little."], "caution": "The crystal's structure or ground state is in some doubt; see the notes after the results.", "values": {"sites": {"Ir": {"isomer_shift_mm_per_s": 0.48, "quadrupole_splitting_mm_per_s": 2.16, "Vzz_1e21_V_per_m2": 12.2, "asymmetry": 0.97}}}, "structure": {"cell": {"a": 8.626, "b": 3.778, "c": 9.983}, "sites": [["Sc", "2a", 0, 0, 0], ["Sc", "2b", 0.5, 0, 0.1436], ["Rh", "2a", 0, 0, 0.307], ["Ir", "2b", 0.5, 0, 0.8348], ["In", "4c", 0.2029, 0, 0.7109], ["In", "4c", 0.2949, 0, 0.4316]], "relaxed_in": "r²SCAN", "starting_structure": "a calculated one from the Open Quantum Materials Database"}, "ground_state": {"method": "r²SCAN", "program": "dft", "energy_above_hull_meV_per_atom": 57, "magnetic_order": "none"}, "notes_on_the_results": {"notes": ["The parameters are for atoms at rest. Velocities are for the γ ray of 73 keV. The splitting has the sign of eQVzz, for the ground level's tabulated quadrupole moment Q of +751 mb (Stone, IAEA, INDC(NDS)-0833, 2021).", "At Ir the asymmetry is so near 1 that the quadrupole splitting and Vzz have no sign.", "By Löwdin's projections in the DFT code, Ir's d orbitals hold 8.22 electrons, and dxy + dx²−y² − (dxz + dyz)/2 − dz² is −0.02, with z along the axis of Vzz. These counts move charge from anions to cations, so they compare only between sites with like neighbours, and to about 0.03 electron. A positive imbalance makes Vzz more positive, but uneven p orbitals, which aren't counted, often outweigh it.", "The isomer shift is against Ir metal, from the density at the nucleus by a straight line that is fitted to the measured shifts of 7 sites. So few sites make the known error itself unsure, and five of them are complex ions, which we calculated in salts of our own choice.", "The remaining notes are on the crystal's structure and ground state.", "The crystal's relaxation moved far from the starting structure."]}, "run_times": {"this_property": ["r²SCAN single point with electric field gradients (8 atoms, 2,520 k-points): 4.2 min on 4 vCPUs (Intel Xeon).", "r²SCAN single point with electric field gradients on a coarser k-mesh as a check (8 atoms, 1,176 k-points): 1.9 min on 4 vCPUs (Intel Xeon).", "r²SCAN single point (8 atoms, 600 k-points): 61 s on 4 vCPUs (Intel Xeon).", "Together these used 28 vCPU-minutes."]}}